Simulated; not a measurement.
{"formula": "Ba2ZnMoN4", "space_group": "Pmmn", "property": "Raman spectrum", "method": {"name": "harmonic modes at Γ, from force constants, Born charges and Raman tensors by perturbation theory in r²SCAN, with Placzek's formula for a powder's areas at 532 nm and 300 K, off resonance", "program": "The DFT code, with our own scripts for the modes, their symmetries and their areas", "known_error": "In our tests on 40 insulators, half of 110 measured Raman lines were met within 1.4%, and nine in ten within 7%; the line of largest area was the one that is measured strongest in 8 of 10 crystals (whose spectra we took from memory), and no efficiency was set against a measured one."}, "notes": ["Strongest means of largest area. Widths aren't calculated, and a narrow line may stand taller.", "Only a few kinds of bond are examined in naming a mode's motion, so it may also stretch others.", "Wavevectors q are in the reciprocal axes of the conventional cell.", "The remaining notes are on the crystal's structure and ground state.", "The gap in r²SCAN is typically 20 to 30% too narrow, by our tests."], "caution": "Some of these results are doubtful; see the notes after them.", "values": {"lines_allowed_by_symmetry": 24, "strongest_line_cm-1": 900, "strongest_line_percent_of_area": 24, "strongest_line_efficiency_1e-9_per_cm_per_sr": 660, "total_efficiency_1e-9_per_cm_per_sr": 2800, "lines": [{"frequency_cm-1": 81, "symmetry": "B3g", "area_percent_of_strongest": 3, "kinetic_energy_and_motion": "Ba 94%"}, {"frequency_cm-1": 87, "symmetry": "B1g", "area_percent_of_strongest": 47, "kinetic_energy_and_motion": "Ba 97%"}, {"frequency_cm-1": 87, "symmetry": "B2g", "area_percent_of_strongest": 12, "kinetic_energy_and_motion": "Ba 93%"}, {"frequency_cm-1": 107, "symmetry": "B3g", "area_percent_of_strongest": 19, "kinetic_energy_and_motion": "Ba 94%"}, {"frequency_cm-1": 109, "symmetry": "Ag", "area_percent_of_strongest": 32, "kinetic_energy_and_motion": "Ba 87%"}, {"frequency_cm-1": 119, "symmetry": "B3g", "area_percent_of_strongest": 4, "kinetic_energy_and_motion": "Zn 78%"}, {"frequency_cm-1": 125, "symmetry": "Ag", "area_percent_of_strongest": 2, "kinetic_energy_and_motion": "Ba 58%, Zn 29%"}, {"frequency_cm-1": 151, "symmetry": "B2g", "area_percent_of_strongest": "<1", "kinetic_energy_and_motion": "Zn 46%, Mo 30%, N 24%"}, {"frequency_cm-1": 161, "symmetry": "Ag", "area_percent_of_strongest": 9, "kinetic_energy_and_motion": "Zn 53%, Ba 41%"}, {"frequency_cm-1": 178, "symmetry": "B3g", "area_percent_of_strongest": "<1", "kinetic_energy_and_motion": "Mo 56%, N 20%, Zn 17%"}, {"frequency_cm-1": 200, "symmetry": "B2g", "area_percent_of_strongest": "<1", "kinetic_energy_and_motion": "Zn 43%, N 30%, Mo 23%"}, {"frequency_cm-1": 216, "symmetry": "Ag", "area_percent_of_strongest": 9, "kinetic_energy_and_motion": "Mo 49%, N 20%, Zn 16%"}, {"frequency_cm-1": 233, "symmetry": "B1g", "area_percent_of_strongest": 5, "kinetic_energy_and_motion": "N 97%"}, {"frequency_cm-1": 244, "symmetry": "B2g", "area_percent_of_strongest": "<1", "kinetic_energy_and_motion": "N 90%"}, {"frequency_cm-1": 290, "symmetry": "B3g", "area_percent_of_strongest": 12, "kinetic_energy_and_motion": "N 95%"}, {"frequency_cm-1": 348, "symmetry": "B2g", "area_percent_of_strongest": 1, "kinetic_energy_and_motion": "N 69%, Mo 25%"}, {"frequency_cm-1": 382, "symmetry": "B1g", "area_percent_of_strongest": 70, "kinetic_energy_and_motion": "N 100%"}, {"frequency_cm-1": 388, "symmetry": "Ag", "area_percent_of_strongest": 49, "kinetic_energy_and_motion": "N 97%"}, {"frequency_cm-1": 422, "symmetry": "Ag", "area_percent_of_strongest": 25, "kinetic_energy_and_motion": "N 91%"}, {"frequency_cm-1": 424, "symmetry": "B3g", "area_percent_of_strongest": "<1", "kinetic_energy_and_motion": "N 96%"}, {"frequency_cm-1": 663, "symmetry": "B3g", "area_percent_of_strongest": "<1", "kinetic_energy_and_motion": "N 78%, Mo 21%; stretches Mo–N"}, {"frequency_cm-1": 705, "symmetry": "Ag", "area_percent_of_strongest": 17, "kinetic_energy_and_motion": "N 86%; stretches Mo–N"}, {"frequency_cm-1": 748, "symmetry": "B2g", "area_percent_of_strongest": 3, "kinetic_energy_and_motion": "N 86%; stretches Mo–N"}, {"frequency_cm-1": 900, "symmetry": "Ag", "area_percent_of_strongest": 100, "kinetic_energy_and_motion": "N 98%; stretches Mo–N"}], "optical_modes_by_where_symmetry_allows_them": {"Raman": "8Ag + 3B1g + 6B2g + 7B3g", "infrared": "7B1u + 6B2u + 5B3u", "neither Raman nor infrared": "3Au"}, "mean_electronic_permittivity": 5.98}, "structure": {"origin_choice": 2, "cell": {"a": 6, "b": 7.089, "c": 6.535}, "sites": [["Ba", "4e", 0.25, 0.5018, 0.2431], ["Zn", "2a", 0.25, 0.25, 0.6925], ["Mo", "2b", 0.25, 0.75, 0.6832], ["N", "4e", 0.25, 0.5206, 0.8311], ["N", "4f", 0.5054, 0.25, 0.4866]], "relaxed_in": "r²SCAN", "starting_structure": "a calculated one from the Alexandria database"}, "ground_state": {"method": "r²SCAN", "program": "dft", "energy_above_hull_meV_per_atom": 23, "magnetic_order": "none"}, "notes_on_the_results": {"notes": ["The line at 382 cm⁻¹ is 70% as strong as the strongest, so the calculation's error could make them change places.", "In the vibration at 900 cm⁻¹, with the largest move of an atom taken as 0.1 Å, the first-order changes of length include +0.04 to +0.10 Å for Mo–N (1.84 to 1.89 Å long, and changing most at 1.84), −0.10 to −0.03 Å for Zn–N (2.04 to 2.12 Å long, and changing most at 2.04) and −0.02 to +0.01 Å for Ba–N (2.70 to 3.04 Å long, and changing most at 2.70).", "For the three strongest lines, the sites with at least 15% of the kinetic energy are: N2 (80%) and N1 (18%) in the Ag line at 900 cm⁻¹; N2 (70%) and N1 (30%) in the B1g line at 382 cm⁻¹; N1 (63%) and N2 (34%) in the Ag line at 388 cm⁻¹. An element's sites are numbered in the structure's order.", "With a least direct gap of only 1.45 eV in r²SCAN, the Raman strengths are rough, and in our test a gap of 1.2 eV gave ZnO the wrong strongest line. They grow fast as a gap narrows, so any error in the gap shows in them, and a laser of 2.33 eV that is near the real gap, or above it, gives other strengths, by resonance.", "Its harmonic spectrum, by frozen waves, has a mode of 36i cm⁻¹ at q = (0, 0, 1/2), so the crystal may distort at 0 K, and all of this is for the undistorted structure."]}, "run_times": {"this_property": ["r²SCAN DFPT Γ-point phonons, permittivity and Born charges with their ground state (16 atoms, 96 k-points, further k-points of its own for the field's response): 55 s on 16 vCPUs (Intel Xeon).", "r²SCAN DFPT Raman tensors and χ⁽²⁾ with their ground state (16 atoms, 4×4×4 k-mesh, 5×5×5 k-mesh for the density and further k-points of its own for the field's response): 2.8 min on 16 vCPUs (Intel Xeon).", "Together these used 60 vCPU-minutes."]}}